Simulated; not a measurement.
{"formula": "Cs8Ta6O19", "space_group": "I4/m", "property": "spin–orbit splittings at the band edges", "method": {"name": "r²SCAN with spin–orbit coupling", "program": "dft", "known_error": "In our tests on 11 semiconductors with no atom heavier than tellurium, r²SCAN's split-off energies were typically 5% under the measured ones (in Carrier and Wei, arXiv:cond-mat/0403409), while its gaps are usually too narrow, and its spin splittings have had only one test against measurement (Sakano et al., arXiv:1205.3005)."}, "notes": ["The bands, and so the gap, were made self-consistent with spin–orbit coupling, with no atom moved.", "The crystal has an inversion, which with time reversal keeps every level twofold, so no band's spins are split.", "Coordinates of k are in the reciprocal axes of the conventional cell.", "The remaining notes are on the crystal's structure and ground state.", "In a wide-gap oxide of Ti, V, Nb, Ta, Mo or W, the gap in r²SCAN is typically 0 to 15% below the measured edge of absorption, by our tests."], "values": {"r²SCAN_gap_without_the_coupling_eV": 4.19, "r²SCAN_gap_with_the_coupling_eV": 4.19, "valence_top_at": "zone-boundary point k = (0, 0, 1)", "conduction_bottom_at": "Γ", "valence_spin_splitting_meV": 0, "valence_spin_splitting_coefficient_α_eV_Å": 0, "conduction_spin_splitting_meV": 0, "conduction_spin_splitting_coefficient_α_eV_Å": 0}, "structure": {"cell": {"a": 9.955, "c": 14.011}, "sites": [["Cs", "16i", 0.0819, 0.2842, 0.3511], ["Ta", "4e", 0, 0, 0.167], ["Ta", "8h", 0.108, 0.2125, 0], ["O", "2a", 0, 0, 0], ["O", "4e", 0, 0, 0.2966], ["O", "8h", 0.0826, 0.7377, 0], ["O", "8h", 0.2039, 0.3671, 0], ["O", "16i", 0.0913, 0.1745, 0.1395]], "relaxed_in": "r²SCAN", "starting_structure": "a measured one from the Crystallography Open Database"}, "ground_state": {"method": "r²SCAN", "program": "dft", "energy_above_hull_meV_per_atom": 0, "magnetic_order": "none"}, "notes_on_the_results": {"notes": ["Without the coupling, the valence edge at the zone-boundary point k = (0, 0, 1) has three levels within 24 meV. With it, the second pair of levels there lies 20 meV lower than the first, and the third 34 meV lower. The closest fit to one threefold level has a split-off energy of 17 meV. That doesn't count as a value, since unrelated levels can fit so small an energy by chance.", "Without the coupling, the conduction edge isn't a threefold level that lies clear of the other bands, so it gets no split-off energy."]}, "run_times": {"this_property": ["r²SCAN+SOC single point with band energies (33 atoms, 16 k-points, with a search for the band edges over many further k-points): 41 s on 16 vCPUs (AMD EPYC)."]}}